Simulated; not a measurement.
{"formula": "Sc12Co5Sb", "space_group": "Immm", "property": "relaxed structure and formation energy", "method": {"name": "r²SCAN", "program": "dft", "known_error": "On magnetic metals in our tests, it missed measured formation enthalpies by 0.08 eV per atom and volumes by 2% on average. Its competing phases and elements may have used any of our builds. Put on one zero, their energies agreed within 0.13 meV per atom in nine of ten, but about one magnetic run in fifty ended in another state."}, "notes": ["A learned potential took the relaxation's first steps, and DFT finished it. No distortion of lower symmetry was looked for, except any that an order of spins or orbitals brings, so the crystal may be unstable against one.", "The values with spin–orbit coupling rest on a further run, with no atom moved and the spins started along c. All the others leave it out.", "The hull is built from a list of measured and predicted phases of these elements, in the same method. Most of those were relaxed by a learned potential and then loosely by DFT, which in a few left the potential's cell as it was.", "In our tests the cohesive energies of 22 transition metals missed by 0.4 eV per atom on average, and a compound carries its elements' errors in proportion.", "The states at the Fermi level are averaged over about 0.1 eV.", "A label such as Sc1 counts that element's sites, in the structure's order.", "The formation energy is relative to hcp Sc (ferromagnetic in r²SCAN, unlike the real metal; the moments lower that metal by about 40 meV per Sc atom), ferromagnetic fcc Co (lower in r²SCAN than its usual form) and rhombohedral Sb.", "Our list of phases has no other structure of this formula, so none was compared.", "r²SCAN puts the magnetic metals Cr, Fe and Co too low in energy beside many of their compounds, so one that has been made can seem unstable, most of all where that element is among its competing phases. In our tests, the formation energies of CoSb, Co₂P, Zr₂Co, HfCo₂, FeGe, FeSi and Cr₃Si lay about 0.1 to 0.2 eV per atom above measured ones, but those of Pt's alloys with Cr or Fe (CrPt₃, FePt, FePt₃ and Fe₃Pt) lay about as far below.", "r²SCAN can give a metal moments that are too large, or that the real one lacks, and can choose the wrong order."], "caution": "Some of these results are doubtful; see the notes after them.", "structure": {"cell": {"a": 8.738, "b": 8.761, "c": 9.154}, "sites": [["Sc", "8l", 0, 0.201, 0.219], ["Sc", "8m", 0.3033, 0, 0.3123], ["Sc", "8n", 0.2781, 0.1829, 0], ["Co", "2a", 0, 0, 0], ["Co", "4g", 0, 0.3681, 0], ["Co", "4j", 0.5, 0, 0.117], ["Sb", "2c", 0.5, 0.5, 0]], "relaxed_in": "r²SCAN", "before_relaxation": {"source": "a calculated one from the Alexandria database", "space_group": "Immm", "cell": {"a": 8.682, "b": 8.736, "c": 9.223}, "sites": [["Sc", "8l", 0, 0.1949, 0.2225], ["Sc", "8m", 0.3091, 0, 0.3208], ["Sc", "8n", 0.2772, 0.181, 0], ["Co", "2a", 0, 0, 0], ["Co", "4g", 0, 0.3464, 0], ["Co", "4j", 0.5, 0, 0.1201], ["Sb", "2c", 0.5, 0.5, 0]]}}, "values": {"formation_energy_eV_per_atom": -0.317, "energy_above_hull_meV_per_atom": 0, "cohesive_energy_eV_per_atom": 4.46, "band_gap_eV": 0.0, "states_at_fermi_level_per_eV_per_atom": 0.56, "unenhanced_sommerfeld_coefficient_mJ_per_K2_per_mol_of_atoms": 1.32, "density_g_per_cm3": 4.53, "volume_Å3_per_atom": 19.47, "magnetic_order": "ferrimagnetic", "kind_of_order_is_decided_in_this_method": false, "net_moment_μB_per_formula_unit": 0.2, "formation_energy_with_spin_orbit_eV_per_atom": -0.318, "band_gap_with_spin_orbit_eV": 0.0, "states_at_fermi_level_with_spin_orbit_per_eV_per_atom": 0.57, "dimensions_of_bonding": 3, "is_polar": false, "nearest_neighbours_Å": {"Co–Co": 2.14, "Sc–Co": 2.48, "Sc–Sb": 3.12}, "neighbours": {"Sc1": "3 Co (1 at 2.48, 1 at 2.67 and 1 at 3.02 Å, the nearest two 77° apart), 1 Sb at 3.12 Å and 9 Sc at 3.15 to 3.52 Å", "Sc2": "3 Co (1 at 2.48 and 2 at 2.69 Å), 10 Sc at 3.15 to 3.44 Å and 1 Sb at 3.16 Å", "Sc3": "4 Co (2 at 2.73, 1 at 2.91 and 1 at 2.92 Å), 9 Sc at 3.15 to 3.38 Å and 1 Sb at 3.39 Å", "Co1": "8 Sc (4 at 2.67 and 4 at 2.91 Å)", "Co2 and Co3": "1 Co at 2.14 to 2.31 Å and 8 Sc at 2.48 to 3.02 Å", "Sb": "12 Sc (4 at 3.12, 4 at 3.16 and 4 at 3.39 Å) [icosahedron]"}, "lowest_mixture_of_other_formulas": [{"formula": "ScCo", "space_group": "Pm-3m", "share_of_atoms": 0.556, "formation_energy_eV_per_atom": -0.295, "structure_is_from": "the Materials Project"}, {"formula": "Sc", "share_of_atoms": 0.278}, {"formula": "Sc2Sb", "space_group": "P4/nmm", "share_of_atoms": 0.167, "formation_energy_eV_per_atom": -0.899, "structure_is_from": "the Materials Project"}], "energy_above_that_mixture_meV_per_atom": -4}, "notes_on_the_results": {"notes": ["Another order lies about as low in the rougher runs, and the net moment is small, so the kind of order isn't decided."]}, "run_times": {"relaxation_and_ground_state": ["The learned potential PET-OMat, first guess at the structure, which DFT may not use (18 atoms): 8 s on 4 vCPUs (AMD EPYC).", "r²SCAN single point, 2 runs (18 atoms): 18 s (5×5×5 k-mesh, light settings) and 44 s (3×3×3 k-mesh, spin-polarised) on 4 vCPUs (AMD EPYC).", "r²SCAN single point, 18 runs (spin-polarised): from 18 s (18 atoms, 5×5×5 k-mesh, light settings) to 5.5 min (36 atoms, 96 k-points, light settings) on 16 vCPUs, summing to 26 min.", "r²SCAN relaxation (18 atoms, 108 k-points, spin-polarised, 7 steps): 76 s on 16 vCPUs (AMD EPYC).", "r²SCAN single point with band energies (36 atoms, 128 k-points, bands at 121 k-points, spin-polarised): 5.3 min on 16 vCPUs (AMD EPYC).", "r²SCAN single point with density of states (36 atoms, 30 k-points, 240-point k-mesh for the density of states, spin-polarised): 1.7 min on 16 vCPUs (AMD EPYC).", "r²SCAN+SOC single point with density of states (36 atoms, 30 k-points, 240-point k-mesh for the density of states): 10 min on 16 vCPUs (Intel Xeon).", "Together these used 12 vCPU-hours."]}}